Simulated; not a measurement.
{"formula": "Sr2GdCu2GaO7", "space_group": "Ima2", "property": "magnetic ordering temperature, exchange couplings and magnons", "method": {"name": "r²SCAN linear response, with a classical Monte Carlo", "program": "The DFT code and UppASD 6.0.2"}, "notes": ["These values belong to the calculated collinear order, which may well not be the real one, and another order would have others.", "The spins are turned slightly, with all the electrons free to relax, and the energy is mapped on E = −Σ J e·e over pairs of unit vectors, so a positive J favours parallel spins.", "The response leaves out the U with which the crystal was relaxed.", "The Curie–Weiss temperature is much rougher than an ordering temperature, and can have the wrong sign where couplings compete.", "A coupling's neighbours are the number of such pairs that an atom of its first site has, on average.", "The remaining notes are on the crystal's structure and ground state.", "In our tests on ten oxides and oxychlorides of divalent Cu, the gap in r²SCAN with a U missed measured ones by 0.4 eV on average, and was from 1.0 too narrow to 0.4 too wide.", "r²SCAN+U can choose the wrong magnetic order, or give one to a crystal that really has none."], "caution": "Some of these results are doubtful; see the notes after them.", "values": {"neel_temperature_K": 221, "mean_field_temperature_K": 388, "curie_weiss_temperature_K": -14, "model_keeps_the_order": true, "magnon_bandwidth_meV": 416, "mean_spins_with_what_they_induce_μB": {"Gd": 6.99, "Cu": 0.65}, "chief_couplings": [{"pair": "Gd–Cu", "distance_Å": 3.19, "neighbours": 4, "spins": "half opposed", "J_meV": -0.6}, {"pair": "Gd–Cu", "distance_Å": 3.23, "neighbours": 4, "spins": "half opposed", "J_meV": -0.6}, {"pair": "Cu–Cu", "distance_Å": 3.39, "neighbours": 1, "spins": "opposed", "J_meV": -2.3}, {"pair": "Cu–Cu", "distance_Å": 3.86, "neighbours": 4, "spins": "opposed", "J_meV": -20.2}, {"pair": "Cu–Cu", "distance_Å": 5.41, "neighbours": 2, "spins": "parallel", "J_meV": 4.6}, {"pair": "Cu–Cu", "distance_Å": 5.51, "neighbours": 2, "spins": "parallel", "J_meV": 5.7}, {"pair": "Cu–Cu", "distance_Å": 7.72, "neighbours": 4, "spins": "parallel", "J_meV": -4.6}, {"pair": "Cu–Cu", "distance_Å": 8.04, "neighbours": 1, "spins": "parallel", "J_meV": -0.02}, {"pair": "Cu–Cu", "distance_Å": 10.81, "neighbours": 2, "spins": "parallel", "J_meV": 1.6}, {"pair": "Gd–Gd", "distance_Å": 3.86, "neighbours": 4, "spins": "opposed", "J_meV": -0.34}]}, "structure": {"cell": {"a": 22.869, "b": 5.505, "c": 5.407}, "sites": [["Sr", "8c", 0.1512, 0.0163, 0], ["Gd", "4a", 0, 0, -0.0032], ["Cu", "8c", 0.0742, 0.5008, -0.0034], ["Ga", "4b", 0.25, 0.5704, 0.0376], ["O", "4b", 0.25, 0.6209, 0.3848], ["O", "8c", 0.0633, 0.2472, 0.749], ["O", "8c", 0.066, 0.7516, 0.2447], ["O", "8c", 0.1765, 0.0447, 0.4732]], "relaxed_in": "r²SCAN+U (U = 3 eV on Cu)", "starting_structure": "a calculated one from the Open Quantum Materials Database"}, "ground_state": {"method": "r²SCAN+U", "program": "dft", "energy_above_hull_meV_per_atom": 0, "magnetic_order": "antiferromagnetic", "kind_of_order_is_decided_in_this_method": false}, "notes_on_the_results": {"notes": ["In this calculation it is an insulator.", "All of one atom's couplings add up to: Gd +1.43, Cu +100 meV. In such a sum each counts as positive where it favours this order. The model fades them out between 7 and 14 Å, and each sum is of the faded ones, though the chief couplings are given whole. In the model, parallel spins lie 64 meV per spin above this order, with the structure held.", "This order isn't quite stable in the model, but cooling it in UppASD finds nothing that is lower by a thousandth of its energy.", "In one direction its order has next to no stiffness, since its layers or chains are hardly coupled or since couplings cancel, and a lone layer or chain of such spins never quite orders. So the Monte Carlo's figure is only an estimate: the temperature at which the order spreads across the finite sample that was simulated, or across one of its layers. Whether and where the real crystal orders would depend on its anisotropy and on quantum fluctuations, which are left out.", "The magnons are from linear spin-wave theory without anisotropy, and a softer mode lies below the long waves, so no speed is given for them.", "The response is on a k-mesh of 72 points, with a smearing of 0.05 eV.", "With the same couplings, quantum spins that all had one S would have mean-field and Curie–Weiss temperatures (S + 1)/S times as large as these classical ones. But the model's moments differ in size, and if the real spins do too, no such factor holds.", "On Cu, r²SCAN's magnons are probably too high, as Sr₂CuO₂Cl₂'s are by nearly half.", "The remaining notes are on the crystal's structure and ground state.", "The magnetic order is undecided, since the lowest states are too close to rank with confidence.", "In rougher runs, whose k-points may differ, another magnetic order has nearly the lowest one's energy, and a gap in r²SCAN+U that is about 0.3 eV narrower."]}, "run_times": {"this_property": ["r²SCAN single point (26 atoms, 48 k-points, spin-polarised, light settings): 76 s on 16 vCPUs (AMD EPYC).", "r²SCAN single point with exchange couplings (26 atoms, 72 k-points, spin-polarised): 13 min on 16 vCPUs (Intel Xeon).", "UppASD, classical Heisenberg Monte Carlo temperature scan with the model's ground state and spin waves (6 spins and 610 couplings per cell, supercells of some thousands of spins): 5.8 min on 2 vCPUs (AMD EPYC).", "Together these used 4.0 vCPU-hours."]}}